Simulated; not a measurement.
{"formula": "ReTeS", "space_group": "F-43m", "property": "refractive index and optical absorption", "method": {"name": "r²SCAN with spin–orbit coupling, by independent particles, with the shift that would give HSE06's gap without the coupling, and without excitons, local fields or phonons", "program": "dft", "known_error": "In our tests it missed 15 measured gaps of compounds of Tl, Pb or Bi by 0.4 eV on average, mostly too low, and eight refractive indices were 4% too high."}, "notes": ["Each transition is smeared by 0.1 eV, which limits how well an onset is placed.", "The remaining notes are on the crystal's structure and ground state.", "With spin–orbit coupling a gap in r²SCAN is usually too narrow, so it needn't be nearer the real one than the gap without."], "caution": "Some of these results are doubtful; see the notes after them.", "structure": {"cell": {"a": 10.136}, "sites": [["Re", "16e", 0.0973, 0.0973, 0.0973], ["Te", "16e", 0.3723, 0.3723, 0.3723], ["S", "16e", 0.8716, 0.8716, 0.8716]], "relaxed_in": "r²SCAN", "starting_structure": "a measured one from the Crystallography Open Database"}, "values": {"refractive_index_at_long_wavelengths": 3.91, "electronic_permittivity": 15.3, "refractive_index_at_589_nm": 4.45, "abbe_number": null, "onset_of_direct_absorption_at_1_per_μm_eV": 0.93, "onset_above_band_gap_eV": 0.48, "onset_of_direct_absorption_at_10_per_μm_eV": 1.57, "direct_absorption_at_589_nm_per_μm": 28, "efficiency_of_an_ideal_solar_cell_0.5_μm_thick_by_direct_absorption_percent": 8.7}, "ground_state": {"method": "r²SCAN", "program": "dft", "energy_above_hull_meV_per_atom": 0, "magnetic_order": "none"}, "notes_on_the_results": {"notes": ["Every transition is moved up by 0.38 eV, which without the coupling would make the least direct gap 1.16 eV, as in HSE06. The coupling narrows r²SCAN's least direct gap by 0.27 eV, to 0.51 eV, which the shift makes 0.89 eV. It narrows r²SCAN's band gap by 0.12 eV, and the same change turns the 0.57 eV in HSE06 into 0.45 eV.", "Up to 8 eV, the mean ε₂, smoothed, has peaks of 14 at 2.5 eV, 15 at 3.6 eV, 12 at 4.9 eV and 11 at 6.8 eV.", "Light of 589 nm lies above the direct gap, so the index there is the real part of a complex one, which we haven't tested and which can change fast with the wavelength. The index doesn't rise from 656 nm to 486, where it is 4.49 and 3.85, so it has no Abbe number.", "Sunlight (AM1.5G) offers 66.8 mA/cm² above the band gap of 0.45 eV, of which a film 500 nm thick on a mirror, with no reflection at its front, absorbs 50.5 by direct transitions. With only the radiative loss of a perfect absorber with that gap, a film's efficiency would be 8.7%.", "Without the coupling, by the same functional and shift, absorption would reach 1 per μm at 1.17 eV, which is 0.60 eV above its band gap of 0.57 eV; at 589 nm the absorption would be 23 per μm and the index 4.45; a film's efficiency would be 10.9%.", "The onsets share the error of HSE06's gap. In our tests on 27 semiconductors to which it gave under 1 eV, HSE06 missed the measured gap by 0.2 eV on average.", "The remaining notes are on the crystal's structure and ground state.", "In r²SCAN, a gap as narrow as this crystal's is often half the real one, or less."]}, "run_times": {"this_property": ["HSE06 single point (12 atoms, 4×4×4 k-mesh): 22 s on 16 vCPUs (AMD EPYC).", "HSE06 single point (12 atoms, 4×4×4 k-mesh): 40 s on 16 vCPUs (AMD EPYC).", "r²SCAN+SOC single point with band energies (12 atoms, 4×4×4 k-mesh, with a search for the band edges over many further k-points): 33 s on 16 vCPUs (AMD EPYC).", "r²SCAN+SOC single point with independent-particle optics (12 atoms, 5×5×5 k-mesh, 25×25×25 k-mesh for the optics, 140 empty bands): 27 min on 32 vCPUs (AMD EPYC).", "r²SCAN single point with independent-particle optics (12 atoms, 5×5×5 k-mesh, 25×25×25 k-mesh for the optics, 70 empty bands): 3.9 min on 16 vCPUs (AMD EPYC).", "r²SCAN single point with independent-particle optics (12 atoms, 5×5×5 k-mesh, 70 empty bands): 2.4 min on 4 vCPUs (AMD EPYC).", "Together these used 16 vCPU-hours."]}}